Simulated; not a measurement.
{"formula": "TlBa2LaF8", "space_group": "I-4m2", "property": "band gap", "method": {"name": "HSE06, without phonons or spin–orbit coupling, but for the values that name the coupling", "program": "dft", "known_error": "In our tests on ten halides of Tl or Pb, HSE06 without spin–orbit coupling missed the measured gap by 0.3 eV on average, either way."}, "notes": ["The change that spin–orbit coupling makes to the gap is from HSE06 made self-consistent with it.", "In our tests on five halides of Tl or Pb, HSE06's gap with the coupling was 0.4 to 1.0 eV narrower than the measured one.", "Coordinates of k are in the reciprocal axes of the conventional cell."], "structure": {"cell": {"a": 6.082, "c": 12.374}, "sites": [["Tl", "2a", 0, 0, 0], ["Ba", "2b", 0, 0, 0.5], ["Ba", "2c", 0, 0.5, 0.25], ["La", "2d", 0, 0.5, 0.75], ["F", "16j", 0.2255, 0.2563, 0.637]], "relaxed_in": "r²SCAN", "starting_structure": "a calculated one from the Alexandria database"}, "values": {"band_gap_eV": 6.15, "gap_type": "indirect", "valence_top_at": "zone-boundary point k = (0.5, 0.5, 0.5)", "conduction_bottom_at": "zone-boundary point k = (0.5, 0, 0.5)", "least_direct_gap_eV": 6.31, "least_direct_gap_at": "zone-boundary point k = (0.5, 0, 0.5)", "band_gap_with_spin_orbit_eV": 5.96, "least_direct_gap_with_spin_orbit_eV": 6.07}, "ground_state": {"method": "r²SCAN", "program": "dft", "energy_above_hull_meV_per_atom": 32, "band_gap_eV": 5.27, "band_gap_with_spin_orbit_eV": 5.1, "magnetic_order": "none"}, "run_times": {"this_property": ["HSE06 single point with band energies, 2 runs (12 atoms): 18 s (3×3×3 k-mesh, bands at 5 k-points) and 24 s (16 k-points, bands at 4 k-points) on 16 vCPUs (Intel Xeon).", "HSE06+SOC single point with band energies (12 atoms, 16 k-points, bands at 4 k-points): 1.8 min on 16 vCPUs (Intel Xeon).", "Together these used 41 vCPU-minutes."]}}